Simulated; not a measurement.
{"formula": "Ni2P", "space_group": "P-62m", "property": "relaxed structure and ground state", "method": {"name": "rev-vdW-DF2", "program": "VASP 6.6.1", "in_general": "The crystal is relaxed with density functional theory in VASP, a plane-wave PAW code, using rev-vdW-DF2, a nonlocal van der Waals functional, with spin. DFT starts from a learned potential's guess (PET-MAD or PET-OMat) where that lies near the starting structure, and from the starting structure too where the guess goes far. A few collinear magnetic orders are tried wherever a moment survives, and the relaxation keeps the starting symmetry unless such an order lowers it. All this is at 0 K, for perfectly ordered crystals, without zero-point energy, spin–orbit coupling or a Hubbard U. VASP gives the energies, forces and stresses, and our own optimiser moves the atoms and the cell, with the stress corrected for the finite cutoff."}, "values": {"volume_Å3_per_atom": 11.08, "density_g_per_cm3": 7.41, "formation_energy_eV_per_atom": -0.483, "band_gap_eV": 0.0, "magnetic_order": "none"}, "structure": {"cell": {"a": 5.858, "c": 3.356}, "sites": [["Ni", "3f", 0.3992, 0, 0], ["Ni", "3g", 0.74, 0, 0.5], ["P", "1a", 0, 0, 0], ["P", "2d", "1/3", "2/3", 0.5]], "relaxed_in": "rev-vdW-DF2", "starting_structure": "a measured one from the Crystallography Open Database", "before_relaxation": {"space_group": "P-62m", "cell": {"a": 5.859, "c": 3.382}, "sites": [["Ni", "3f", 0.4043, 0, 0], ["Ni", "3g", 0.7425, 0, 0.5], ["P", "1a", 0, 0, 0], ["P", "2d", "1/3", "2/3", 0.5]]}}, "measured": ["Measured at an unlisted temperature: a = 5.859 Å and c = 3.382 Å (Arkiv foer Kemi 23, 335, 1965; COD 1537576). The relaxed volume is 0.8% smaller. In the measured cell, the relaxed fractional coordinates put every atom within 0.03 Å of its measured place."], "notes_on_the_results": {"notes": ["Relaxed Ni₂P: space group P-62m, 9 atoms in the primitive cell, 11.08 Å³ per atom, 7.41 g/cm³", "Neighbours: Ni1 has 5 P (1 at 2.34 and 4 at 2.45 Å) and 6 Ni (2 at 2.61 and 4 at 2.65 Å). Ni2 has 4 P (2 at 2.20 and 2 at 2.27 Å) and 8 Ni (2 at 2.61, 2 at 2.64 and 4 at 2.65 Å) [NiP₄ tetrahedron, angles 96 to 115°]. P1 has 9 Ni (6 at 2.27 and 3 at 2.34 Å) [PNi₉ tricapped trigonal prism]. P2 has 9 Ni (3 at 2.20 and 6 at 2.45 Å) [PNi₉ tricapped trigonal prism].", "Formation energy: −0.483 eV per atom, from ferromagnetic fcc Ni (space group Fm-3m) and black P (space group Cmce; measured enthalpies usually start from red P or else from white P, which lies higher).", "Magnetism: no moments. No lower state came from starting with parallel or opposed spins.", "Band gap (rev-vdW-DF2): none, so it is a metal. The density of states at the Fermi level, averaged over about 0.1 eV, is 0.70 per eV per atom."]}, "run_times": {"this_calculation": ["VASP, rev-vdW-DF2 single point, 9 runs (9 atoms): from 48 s (96 k-points, spin-polarised, light settings) to 3.5 min (360 k-points, spin-polarised, light settings) on 16 vCPUs, summing to 13 min.", "VASP, rev-vdW-DF2 single point, 2 runs (18 atoms, 180 k-points, spin-polarised, light settings): 3.5 to 4.5 min each on 32 vCPUs (AMD EPYC).", "The learned potential PET-OMat, finite-difference Hessian to precondition DFT's relaxation, 2 runs (9 atoms): 8 to 9 s each on 4 vCPUs (AMD EPYC).", "VASP, rev-vdW-DF2 relaxation, 2 runs (9 atoms, 4 steps): 2.8 min (225 k-points) and 6.8 min (588 k-points) on 16 vCPUs.", "VASP, rev-vdW-DF2 single point with band energies (9 atoms, 588 k-points, bands at 120 k-points): 2.2 min on 16 vCPUs (Intel Xeon).", "Together these used 11 vCPU-hours."]}}